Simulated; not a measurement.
{"formula": "Au", "space_group": "P6_3/mmc", "property": "electric field gradients and quadrupole couplings", "method": {"name": "r²SCAN", "program": "dft", "known_error": "These runs use's own PAW data, which differ from the ground state's."}, "notes": ["The gradients are for atoms at rest. Vzz is the tensor's principal value of largest size. A coupling is the size of eQVzz/h, for the isotope's tabulated quadrupole moment Q (Stone, IAEA, INDC(NDS)-0833, 2021).", "Spin–orbit coupling is left out, which can move the gradients at and beside Au. In our tests it moved some heavy elements' by next to nothing, and Bi's in Bi₂Se₃ by over half."], "caution": "Some of these results are doubtful; see the notes after them.", "structure": {"cell": {"a": 2.887, "c": 4.868}, "sites": [["Au", "2c", "1/3", "2/3", 0.25]], "relaxed_in": "r²SCAN", "starting_structure": "a calculated one from the Open Quantum Materials Database"}, "values": {"sites": {"Au": {"Vzz_1e21_V_per_m2": 1.74, "asymmetry": 0.0, "Vzz_axis": "along c", "isotope": "197Au", "quadrupole_coupling_size_MHz": 23.0, "highest_NQR_line_MHz": 11.5}}}, "ground_state": {"method": "r²SCAN", "program": "dft", "energy_above_hull_meV_per_atom": 4, "magnetic_order": "none"}, "notes_on_the_results": {"notes": ["At Au, a coarser mesh of k-points changes the gradient by 9%.", "By Löwdin's projections in the DFT code, Au's d orbitals hold 9.78 electrons, and dxy + dx²−y² − (dxz + dyz)/2 − dz² is −0.01, with z along the axis of Vzz. These counts move charge from anions to cations, so they compare only between sites with like neighbours, and to about 0.03 electron. A positive imbalance makes Vzz more positive, but uneven p orbitals, which aren't counted, often outweigh it.", "The gradient at Au is less sure than the known error says. Those of linear gold(I) were 11 to 38% too small, and those of square-planar gold(III) up to 1.9 mm/s off, most of all where the measured one is near zero.", "The remaining notes are on the crystal's structure and ground state.", "r²SCAN puts another form of this element lower, and its energy above the hull is measured from that."]}, "run_times": {"this_property": ["r²SCAN single point with electric field gradients (2 atoms, 34,983 k-points): 62 s on 4 vCPUs (Intel Xeon).", "r²SCAN single point with electric field gradients on a coarser k-mesh as a check (2 atoms, 13,328 k-points): 18 s on 4 vCPUs (Intel Xeon).", "r²SCAN single point (2 atoms, 7,406 k-points): 10 s on 4 vCPUs (AMD EPYC).", "Together these used 6.0 vCPU-minutes."]}}